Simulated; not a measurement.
{"material": "amorphous SiO₂/largely crystalline HfO₂ with an oxide layer of 75% Ge and 25% Y", "family": "dipole layers between amorphous silica and largely crystalline hafnia", "design": {"dopant": "Ge", "codopant": "Y", "share": 25}, "added_cations_1e14_per_cm2": {"Ge": 5.44, "Y": 1.81}, "method": "Learned potentials made this structure. NEP89 quenched the two films, and PET-MAD relaxed them, and then, with every mass set to 25 u, melted the middle of the stack at 5000 K, held it at 3200 K for 4.5 ps, cooled it to 1400 K in 9 ps and then to 100 K, and relaxed it. r²SCAN at 500 eV (PAW, Γ point, dipole correction) then relaxed it for up to 12 steps, towards 0.12 eV/Å. Atoms tagged 0 stayed where the potentials put them, and those tagged 2 moved as one body. The undoped stacks' and crystalline oxides' values were calculated beforehand in the DFT code, with the same PAW files. A threshold shift is the vacuum step of a blank, which is the same stack with a layer of HfO₂, less this stack's.", "check_against_measurements": "This method missed its check: for six elements, differences between mean shifts were 0.32 V off, where 0.25 was allowed and predicting no change gives 0.44. That supports a large change's direction, and not its size. The other quantities are unchecked. No measured shift was compared for Ge. Measured with Y alone, in other stacks: −0.14 V for 0.1 nm of its oxide, and −0.22 V for 0.7 nm (Zheng et al., IEEE Transactions on Electron Devices, 2022).", "limits": "There is no silicon channel, gate metal or fixed charge, and the layer was put at the interface by hand. The potentials have no explicit long-range electrostatics. PET-MAD's energies favour large dipoles more than r²SCAN's do, so it probably exaggerates differences between layers. The slab's free faces can set its gap. The melt's height is fixed by an assumed volume for each oxide, which the added thickness mostly repeats.", "note": "This is one small glass. Its step scatters from glass to glass by 0.6 to 1.2 V, depending on the layer, so only the mean of many is a prediction. A state's shares are as the DFT code divides it among the atoms, and another division would give other shares.", "zero_of_the_shifts": "The blank only adds HfO₂ to HfO₂, which should shift nothing, yet its vacuum step lies 0.26 ± 0.05 V from that of the stack with no layer, for an unknown cause. So the zero of these shifts is unsure by about that much, and those from the blank were mostly more negative than the measured ones. This layer's mean shift is negative from the blank and positive from the stack with no layer, so the calculation doesn't show which way it moves a threshold.", "threshold_shift_of_all_cells_V": {"mean": -0.084, "standard_error": 0.071, "cells": 126, "mean_from_the_stack_with_no_layer": 0.177}, "r2SCAN": {"vacuum_step_hafnia_less_silica_eV": -1.45, "slab_gap_eV": 3.547, "highest_filled_state_shares": {"O": 0.96, "Si": 0.0, "Hf": 0.04, "Y": 0.0, "Ge": 0.0}, "lowest_empty_state_shares": {"O": 0.53, "Si": 0.01, "Hf": 0.23, "Y": 0.01, "Ge": 0.21}, "threshold_shift_V": -0.012, "largest_force_left_eV_per_angstrom": 0.12, "dopants": {"Ge": {"effective_coordination_number": 4.07, "oxygen_bond_angstrom": 1.767, "share_of_its_oxygens_on_Si": 0.33, "share_of_its_oxygens_on_Hf": 0.52}, "Y": {"effective_coordination_number": 4.9, "oxygen_bond_angstrom": 2.237, "share_of_its_oxygens_on_Si": 0.4, "share_of_its_oxygens_on_Hf": 0.5}}, "Si_O_Si_bridges": 42, "oxygens_on_one_Si": 12, "O_O_bonds": 0}, "structure_from_the_learned_potentials": {"cell_angstrom": [10.5, 10.5, 29.0], "elements": "O Si O O O O O O O O O O O Si Si Si O O Si Si O O O O Si Si O Si Si O Si O Si O O O O Si O Si Si O O O Si O O O O O Si O O O O O O O Si O Si O Si O O Si Si Si Si O O O Hf O O Hf Hf O O O O O O O O O O O O Hf O O O Hf O Hf O O O O O O Hf O Hf O O Hf Hf Hf O O Hf O O O Hf Hf O O O O Hf O Hf Hf O Hf O Hf O Hf O O Hf Hf O O O Hf O O O Hf O Y Ge Ge O Ge O O Ge O Y O Ge O Ge O O O O O O O O", "tags": "01100111000100001100110111110001100100111000001010010110000111100011001111121122222111212221111211212221112211212222112211212122112221122211121211111111111111111111111", "positions_angstrom": [[9.02, 7.674, 6.237], [8.6, 8.909, 11.754], [3.662, 7.936, 10.408], [6.569, 7.898, 8.847], [5.704, 0.952, 7.889], [3.967, 10.448, 11.508], [6.438, 6.494, 13.573], [3.022, 5.34, 10.333], [7.184, 9.766, 6.299], [5.627, 4.313, 5.671], [6.888, 3.154, 7.556], [7.5, 3.952, 11.603], [9.786, 10.264, 6.197], [10.114, 6.482, 6.575], [3.222, 9.884, 6.517], [6.782, 3.162, 5.928], [2.499, 7.155, 16.846], [2.352, 8.767, 12.501], [4.653, 4.762, 6.937], [9.652, 3.538, 6.212], [5.906, 6.27, 10.729], [1.317, 0.844, 12.33], [3.261, 10.345, 8.069], [5.94, 2.562, 9.916], [5.526, 6.79, 12.234], [2.498, 6.849, 10.055], [2.628, 1.581, 10.164], [1.123, 8.787, 11.386], [9.175, 4.836, 8.834], [6.327, 1.685, 5.437], [5.993, 0.391, 6.365], [7.737, 9.864, 10.679], [2.825, 1.072, 11.734], [0.166, 2.249, 6.07], [3.303, 5.57, 6.512], [1.625, 9.716, 10.144], [5.41, 5.811, 7.903], [2.508, 6.942, 6.929], [3.495, 1.835, 13.044], [6.185, 2.996, 11.453], [7.836, 8.677, 9.538], [2.224, 7.022, 8.522], [3.272, 8.268, 6.437], [9.987, 6.098, 8.167], [8.67, 9.215, 6.728], [1.891, 0.118, 5.896], [8.55, 7.659, 10.646], [4.352, 3.371, 7.773], [9.474, 2.323, 12.171], [10.084, 5.055, 5.765], [0.534, 0.724, 6.6], [9.726, 4.286, 10.271], [1.067, 7.062, 6.218], [2.31, 4.196, 12.533], [6.323, 1.816, 12.499], [8.748, 9.251, 8.349], [8.274, 3.358, 5.356], [9.363, 3.619, 7.795], [5.638, 2.512, 8.362], [4.827, 3.846, 11.756], [5.515, 9.785, 16.176], [5.209, 8.384, 12.363], [9.11, 3.852, 11.71], [4.597, 10.316, 5.797], [0.81, 0.624, 8.229], [6.348, 6.304, 9.103], [3.575, 4.839, 11.767], [3.808, 8.868, 11.733], [2.168, 0.381, 9.119], [7.698, 5.417, 9.098], [7.98, 8.834, 13.191], [1.141, 7.237, 10.864], [0.42, 0.328, 16.526], [3.762, 3.903, 17.787], [7.057, 8.789, 19.864], [1.912, 0.673, 23.211], [1.816, 7.806, 18.777], [8.562, 6.874, 18.839], [3.661, 7.072, 23.643], [3.661, 9.879, 23.584], [7.16, 9.881, 23.592], [7.163, 1.822, 23.642], [3.662, 4.63, 23.589], [7.675, 0.728, 19.383], [5.74, 5.813, 18.708], [1.5, 5.758, 14.9], [8.902, 4.676, 21.635], [0.74, 9.125, 15.414], [8.91, 7.398, 21.828], [8.911, 0.676, 23.214], [5.41, 9.924, 21.63], [6.838, 10.322, 15.408], [4.818, 5.816, 15.85], [5.736, 0.1, 19.456], [0.308, 8.732, 19.964], [1.912, 5.924, 23.216], [10.248, 0.781, 19.607], [9.547, 1.923, 17.186], [8.9, 9.925, 21.63], [1.916, 2.073, 18.837], [7.159, 4.632, 23.597], [5.41, 4.676, 21.635], [5.413, 0.675, 23.215], [0.816, 2.849, 14.228], [5.482, 3.94, 19.322], [3.265, 8.437, 19.891], [3.661, 1.82, 23.642], [0.162, 3.261, 22.116], [1.747, 0.216, 19.704], [1.896, 4.059, 19.366], [1.909, 4.672, 21.633], [0.021, 7.176, 17.218], [3.663, 8.51, 22.113], [1.912, 2.146, 21.824], [5.412, 7.397, 21.83], [1.909, 9.921, 21.628], [3.037, 5.127, 16.339], [9.973, 5.575, 18.208], [0.159, 9.88, 23.581], [0.162, 7.072, 23.642], [5.769, 9.353, 17.765], [5.516, 2.026, 18.454], [0.162, 8.509, 22.112], [9.698, 4.896, 12.825], [7.162, 3.266, 22.119], [9.024, 9.604, 19.348], [7.163, 7.074, 23.644], [3.662, 3.261, 22.115], [10.493, 3.546, 19.902], [8.918, 2.38, 19.271], [0.163, 1.821, 23.641], [8.91, 5.926, 23.219], [5.414, 2.148, 21.83], [7.177, 7.39, 16.247], [6.779, 7.382, 18.306], [5.413, 5.925, 23.22], [8.912, 2.149, 21.828], [0.16, 4.63, 23.587], [1.041, 6.045, 19.454], [3.542, 1.806, 17.559], [3.709, 3.535, 20.133], [1.912, 7.395, 21.826], [3.749, 0.451, 19.166], [7.161, 8.515, 22.116], [10.195, 9.254, 11.947], [5.867, 1.674, 14.506], [10.284, 5.383, 14.35], [2.512, 3.062, 13.851], [1.291, 4.577, 17.479], [8.675, 3.238, 16.37], [9.832, 0.613, 14.618], [1.528, 9.748, 17.971], [5.812, 7.016, 15.148], [2.008, 1.388, 16.299], [8.713, 8.977, 15.146], [4.897, 8.53, 15.334], [0.024, 1.529, 13.309], [9.98, 7.094, 14.6], [0.989, 7.43, 15.754], [7.291, 2.933, 15.45], [9.208, 9.686, 17.387], [4.561, 0.606, 16.145], [8.502, 4.044, 17.971], [9.577, 4.654, 15.788], [3.53, 3.487, 15.166], [7.23, 3.289, 20.055], [4.073, 6.13, 12.607]]}, "structure_after_r2SCAN": {"cell_angstrom": [10.5, 10.5, 29.0], "elements": "O Si O O O O O O O O O O O Si Si Si O O Si Si O O O O Si Si O Si Si O Si O Si O O O O Si O Si Si O O O Si O O O O O Si O O O O O O O Si O Si O Si O O Si Si Si Si O O O Hf O O Hf Hf O O O O O O O O O O O O Hf O O O Hf O Hf O O O O O O Hf O Hf O O Hf Hf Hf O O Hf O O O Hf Hf O O O O Hf O Hf Hf O Hf O Hf O Hf O O Hf Hf O O O Hf O O O Hf O Y Ge Ge O Ge O O Ge O Y O Ge O Ge O O O O O O O O", "tags": "01100111000100001100110111110001100100111000001010010110000111100011001111121122222111212221111211212221112211212222112211212122112221122211121211111111111111111111111", "positions_angstrom": [[9.02, 7.674, 6.237], [8.601, 8.88, 11.74], [3.657, 7.909, 10.405], [6.569, 7.898, 8.847], [5.704, 0.952, 7.889], [3.971, 10.425, 11.469], [6.487, 6.427, 13.467], [3.018, 5.32, 10.325], [7.184, 9.766, 6.299], [5.627, 4.313, 5.671], [6.888, 3.154, 7.556], [7.502, 3.962, 11.59], [9.786, 10.264, 6.197], [10.114, 6.482, 6.575], [3.222, 9.884, 6.517], [6.782, 3.162, 5.928], [2.671, 7.22, 16.676], [2.358, 8.76, 12.49], [4.653, 4.762, 6.937], [9.652, 3.538, 6.212], [5.88, 6.238, 10.697], [1.325, 0.858, 12.274], [3.261, 10.345, 8.069], [5.938, 2.57, 9.91], [5.516, 6.76, 12.193], [2.492, 6.828, 10.052], [2.653, 1.581, 10.141], [1.124, 8.781, 11.378], [9.175, 4.836, 8.834], [6.327, 1.685, 5.437], [5.993, 0.391, 6.365], [7.734, 9.846, 10.685], [2.846, 1.064, 11.706], [0.166, 2.249, 6.07], [3.303, 5.57, 6.512], [1.627, 9.712, 10.138], [5.41, 5.811, 7.903], [2.508, 6.942, 6.929], [3.514, 1.799, 13.021], [6.197, 2.997, 11.44], [7.838, 8.673, 9.535], [2.224, 7.022, 8.522], [3.272, 8.268, 6.437], [9.987, 6.098, 8.167], [8.67, 9.215, 6.728], [1.891, 0.118, 5.896], [8.562, 7.643, 10.623], [4.352, 3.371, 7.773], [9.476, 2.349, 12.14], [10.084, 5.055, 5.765], [0.534, 0.724, 6.6], [9.738, 4.295, 10.261], [1.067, 7.062, 6.218], [2.32, 4.137, 12.502], [6.345, 1.794, 12.456], [8.748, 9.251, 8.349], [8.274, 3.358, 5.356], [9.363, 3.619, 7.795], [5.638, 2.512, 8.362], [4.844, 3.841, 11.765], [5.639, 9.805, 16.044], [5.214, 8.354, 12.335], [9.11, 3.877, 11.694], [4.597, 10.316, 5.797], [0.81, 0.624, 8.229], [6.348, 6.304, 9.103], [3.574, 4.812, 11.756], [3.813, 8.852, 11.718], [2.168, 0.381, 9.119], [7.698, 5.417, 9.098], [7.982, 8.763, 13.174], [1.14, 7.228, 10.865], [0.602, 0.402, 16.39], [3.899, 3.945, 17.646], [7.151, 8.786, 19.715], [2.015, 0.648, 23.037], [1.946, 7.845, 18.595], [8.731, 7.026, 18.603], [3.764, 7.046, 23.469], [3.764, 9.853, 23.41], [7.263, 9.855, 23.417], [7.266, 1.797, 23.468], [3.765, 4.604, 23.415], [7.786, 0.72, 19.198], [5.935, 5.804, 18.603], [1.66, 5.799, 14.75], [9.005, 4.651, 21.461], [0.965, 9.232, 15.255], [9.014, 7.372, 21.654], [9.014, 0.65, 23.04], [5.513, 9.899, 21.456], [6.977, 10.377, 15.333], [5.006, 5.854, 15.817], [5.851, 0.1, 19.313], [0.436, 8.744, 19.786], [2.015, 5.898, 23.042], [10.352, 0.777, 19.446], [9.721, 2.011, 17.047], [9.004, 9.899, 21.456], [1.994, 2.082, 18.622], [7.263, 4.606, 23.423], [5.514, 4.65, 21.46], [5.516, 0.649, 23.041], [0.826, 2.88, 14.19], [5.579, 3.94, 19.179], [3.403, 8.402, 19.727], [3.764, 1.794, 23.467], [0.266, 3.235, 21.942], [1.845, 0.264, 19.566], [1.98, 4.069, 19.202], [2.012, 4.646, 21.459], [0.192, 7.265, 16.983], [3.767, 8.484, 21.939], [2.015, 2.12, 21.65], [5.515, 7.371, 21.656], [2.012, 9.895, 21.454], [3.189, 5.178, 16.207], [10.106, 5.668, 17.94], [0.262, 9.854, 23.407], [0.266, 7.046, 23.467], [5.876, 9.353, 17.626], [5.632, 2.034, 18.277], [0.265, 8.483, 21.938], [9.7, 4.921, 12.801], [7.265, 3.24, 21.944], [9.135, 9.58, 19.171], [7.266, 7.048, 23.47], [3.766, 3.235, 21.941], [10.629, 3.496, 19.777], [9.032, 2.384, 19.118], [0.266, 1.795, 23.466], [9.013, 5.9, 23.045], [5.517, 2.122, 21.656], [7.339, 7.424, 16.101], [6.889, 7.402, 18.152], [5.516, 5.899, 23.046], [9.015, 2.123, 21.654], [0.264, 4.604, 23.413], [1.145, 6.075, 19.241], [3.665, 1.835, 17.431], [3.793, 3.486, 19.957], [2.015, 7.369, 21.652], [3.865, 0.489, 19.054], [7.264, 8.489, 21.942], [10.194, 9.25, 11.933], [6.024, 1.751, 14.477], [10.436, 5.473, 14.234], [2.544, 3.016, 13.841], [1.425, 4.608, 17.306], [8.86, 3.336, 16.243], [9.897, 0.624, 14.547], [1.693, 9.808, 17.826], [5.96, 7.04, 15.034], [2.184, 1.454, 16.072], [8.863, 9.026, 15.062], [5.045, 8.552, 15.192], [0.052, 1.563, 13.245], [10.195, 7.202, 14.393], [1.201, 7.53, 15.543], [7.536, 3.025, 15.247], [9.378, 9.75, 17.235], [4.679, 0.617, 16.028], [8.639, 4.106, 17.848], [9.719, 4.824, 15.726], [3.66, 3.56, 15.033], [7.329, 3.267, 19.884], [4.065, 6.109, 12.597]]}, "run_times": ["melt and quench of 2 cells with the learned potential PET-MAD, 64 runs (167 atoms): 2,322 to 6,673 s each on 4 vCPUs (AMD EPYC, Intel Xeon).", "r²SCAN relaxation, 127 runs (167 atoms): 107 to 737 s each on 16 vCPUs (AMD EPYC, Intel Xeon).", "HSE06 single point, 4 runs (167 atoms): 471 to 529 s each on 16 vCPUs (AMD EPYC)."]}